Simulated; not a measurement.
{"property": "capture of carriers at a defect's level", "host": "α-Al₂O₃", "formula": "Al2O3", "space_group": "R-3c", "defect": "Mg on a site of Al next to a vacancy of Al", "symbol": "Mg_Al–v_Al", "level": "(0/-1)", "series": ["Capture at the levels of Mg_Al–v_Al in α-Al₂O₃", "Capture at the (0/-1) level of Mg_Al in α-Al₂O₃, alone and with a neighbouring defect", "Capture at the (0/-1) level of v_Al in α-Al₂O₃, alone and with a neighbouring defect"], "method": "Every value is calculated by DFT, and not measured, in our plane-wave PAW DFT code. Each is under its method's name: the screened hybrid HSE06; DD-r²SCAN, which is r²SCAN with a share of 1/ε∞ = 0.322 of unscreened exact exchange; the middle-range hybrid HISS; or plain r²SCAN, whose gap is too narrow. The cell has 190 sites, on r²SCAN's lattice, with one mean-value k-point and smooth cutoffs centred on 510 eV (HSE06 and HISS) and 540 eV (DD-r²SCAN and r²SCAN). Each charge's start came from a search of many sites, shapes and spins in r²SCAN and HSE06, on an earlier build. HSE06 relaxed those starts. To find two states that a downhill path joins, one charge's structure is then given the other charge and relaxed. Each method relaxed both states at those spins, and followed each along the line through the minima, with closed shells kept unpolarised. Lower electronic states were searched for at both minima's structures, and not at the other points. The points take a looser SCF tolerance than the default, which moved a test's energy by under 0.2 meV. Where the carrier leaves its orbital on the defect, the difference of the two curves is extended as a straight line. Levels have Kumagai and Oba's correction (Phys. Rev. B 89, 195205), and count from that method's own band edges. The ions beyond the cell are added, as a second vibration that a point charge displaces, to the relaxation energies, Huang–Rhys factors, light, barriers and cross-sections. Cross-sections follow Alkauskas, Yan and Van de Walle (Phys. Rev. B 90, 075202), on each method's anharmonic curves. All take HSE06's electron–phonon coupling with the bands within 26 meV of the edge, uncorrected for the cell's charge, and a point charge's Sommerfeld factor at HSE06's harmonic mean mass. That analysis is by our own code. There is no spin–orbit coupling, dispersion term, vibrational entropy or narrowing of the gap by vibrations.", "lab_check": {"result": "This kind missed most of the marks that were set before it was compared with measurements. Only its levels passed. The figures are HSE06's, mostly for Si, Ge and GaN, and no gate oxide or silicon nitride was checked.", "levels": "Passed in HSE06 and DD-r²SCAN, and missed in the other two. 55 of 57 were found, and missed by 0.13 eV on average (10% of the gap), and by up to 0.67. DD-r²SCAN's missed by 0.13, HISS's by 0.18 and r²SCAN's by 0.28. Differences within a host missed by 0.14 eV, which is 90% of their mean size, though those over 0.2 eV had the right sign in 93% of pairs. The only three in oxides (Ga₂O₃ and ZnO) were all about 0.4 eV too shallow (34 to 71% of their depth). HSE06's gaps of GaN and AlN are 8% too narrow, and the other hybrids' 5 to 16% too wide. Oxides' gaps may be further off.", "relaxation_energies": "Missed. 20 were too large by 0.17 eV on average (53% of the measured mean), as an offset and not a factor, and the other hybrids' were larger still. In GaN about 0.07 eV of that comes from how the measured ones are defined. Changes within a host were good to 28%, and those over 0.1 eV had the right sign in 96% of pairs. Ten phonon energies were 37% too low, largely as they leave out the ions beyond the cell.", "light": "Missed. All 16 energies were too low, by 0.45 eV on average (17%; DD-r²SCAN's missed by 12% and HISS's by 11%) and by up to 1.3 in ZnO, though changes over 0.2 eV within a host all had the right sign. Ten widths in GaN were within 11% on average, but their order was unreliable.", "cross_sections": "Missed badly. 30 of 44 got a value. The 16 that release under three times their relaxation energy were off by a median factor of 10, and by up to 10⁵. The other 14 were off by a median factor of about 6,000, and by up to 10¹⁰ or more, nearly all too low, as were all 7 at attractive centres.", "barriers": "Missed. The cross-sections' own had a value for only 11, which missed by 0.02 eV on average, or as much as their size. Of the 16 classical barriers on the curves, 8 were under 0.1 eV, and the rest were 0.12 to 2.3 eV. So a high barrier or a small cross-section here doesn't show that the real capture is slow."}, "known_error": "A random sample, of 69 levels of 25 defects, was repeated in HSE06 in a cell about twice as large, at one k-point. In gaps over 2 eV the levels moved by 0.3% of the gap on average, the relaxation energies by 1.5% of their mean and the barriers by 5% of theirs. In narrower gaps those were 1.3%, 7% and 27%, the last mostly in a few cases. Cross-sections typically moved under twofold, but at worst by over 10⁵ (in Ge). By the later, fuller set of those repeats, about one in nine distances between the minima, and one in seven Huang–Rhys factors, moved by 10% or more. Searching 26 crossings in all coordinates changed their barriers by about 20% of their mean, and lowered 5 by over 0.1 eV. In a small cell, VASP's HSE06 repeated 172 sums of the two relaxation energies to 0.3% of their mean in the wider gaps, and to 0.5% in the narrower. In one more it ended in another electronic state, and was 55% higher. A barrier that rests on an extended curve is rough. Searching 61 defects again, with three times the random moves, found a lower state at 7 of their 183 stable charges (4%).", "definitions": "Q is the mass-weighted distance along the straight line from the higher charge's minimum (x = 0) to the lower's (x = 1). A charge's relaxation energy is its energy at the other's structure above its own minimum. Its phonon energy is from the cell's curvature along Q about that minimum, and its Huang–Rhys factor counts the phonons in its relaxation. A barrier on the curves is the least classical energy at which the two states meet, with the carrier at its band's edge. Tunnelling or a crossing off the line can make a real activation energy far lower, and a repulsive centre's field adds to it. Marcus's is (released − λ)²/4λ, for the mean relaxation energy λ, where the two are within twofold. A capture is inverted if it releases more than the final charge's relaxation energy. Light's energies are vertical ones, between the level and that band's edge. They're given where they lie in the gap and both charges keep the carrier on the defect, and don't show that it glows. A width is at half height, for a Gaussian. It takes one vibration along the line for all those in the cell, and so is narrower than they would give wherever soft and stiff ones both take part. A cross-section is for direct capture by many phonons alone, into one final structure, and is the coefficient over √(3kT/m), with the density-of-states mass. It leaves out capture through excited or hydrogen-like states, other vibrations, Auger capture and light, so a real one can be far larger. The carrier is taken to be in its band, though many oxides trap holes by themselves. A host's atom between the sites, with an empty site beside it, has sometimes just swung aside by about 1 Å, with its bonds whole. A small v is a vacancy.", "notes_with_values_in_HSE06_unless_they_name_another_method": ["Some of these results are doubtful; see the notes after them."], "band_gap_eV": {"HSE06": 8.11, "DD-r²SCAN": 10.15, "HISS": 9.45, "r²SCAN": 7.15}, "level_above_valence_band_eV": {"HSE06": 1.53, "DD-r²SCAN": 2.6, "HISS": 2.06, "r²SCAN": 0.87}, "distance_between_the_minima_u½Å": {"HSE06": 1.43, "DD-r²SCAN": 1.51, "HISS": 1.51, "r²SCAN": 1.07}, "longest_move_of_an_atom_Å": {"HSE06": 0.14, "DD-r²SCAN": 0.15, "HISS": 0.15, "r²SCAN": 0.11}, "part_of_each_relaxation_energy_from_ions_beyond_the_cell_eV": 0.39, "states": [{"charge": 0, "net_spin_μB": 2, "structure_in_HSE06": "One Mg lies on a 6-fold site of Al, with 5 O at 1.90 to 2.08 Å. A 6-fold site of Al is empty, 3.61 Å from the Mg. Of the host's other atoms, these have drawn together: O–O from 2.73 to 1.48 Å.", "relaxation_energy_eV": {"HSE06": 1.14, "DD-r²SCAN": 1.56, "HISS": 1.55, "r²SCAN": 0.68}, "phonon_energy_meV": {"HSE06": 62, "DD-r²SCAN": 66, "HISS": 66, "r²SCAN": 50}, "Huang_Rhys_factor": {"HSE06": 16.0, "DD-r²SCAN": 21.0, "HISS": 21.0, "r²SCAN": 9.3}}, {"charge": -1, "net_spin_μB": 1, "structure_in_HSE06": "One Mg lies on a 6-fold site of Al, with 5 O at 1.90 to 2.07 Å. A 6-fold site of Al is empty, 3.61 Å from the Mg. Of the host's other atoms, these have drawn together: O–O from 2.73 to 1.48 Å.", "relaxation_energy_eV": {"HSE06": 1.29, "DD-r²SCAN": 1.65, "HISS": 1.65, "r²SCAN": 0.8}, "phonon_energy_meV": {"HSE06": 68, "DD-r²SCAN": 71, "HISS": 71, "r²SCAN": 56}, "Huang_Rhys_factor": {"HSE06": 17.0, "DD-r²SCAN": 21.0, "HISS": 21.0, "r²SCAN": 11.0}}], "electron_capture": {"reaction": "Mg_Al–v_Al(0) + e⁻ → Mg_Al–v_Al(-1)", "centre": "neutral", "energy_released_eV": {"HSE06": 6.59, "DD-r²SCAN": 7.54, "HISS": 7.39, "r²SCAN": 6.28}, "barrier_rests_on_an_extended_curve_in": "HSE06, DD-r²SCAN, HISS and r²SCAN", "barrier_on_the_curves_eV": {"HSE06": "over 2.5", "DD-r²SCAN": "over 2.5", "HISS": "over 2.5", "r²SCAN": "over 2.5"}, "Marcus's_barrier_eV": {"HSE06": "over 2.5", "DD-r²SCAN": "over 2.5", "HISS": "over 2.5", "r²SCAN": "over 2.5"}, "emitted_light_eV": {"HSE06": 5.3, "DD-r²SCAN": 5.89, "HISS": 5.73, "r²SCAN": 5.47}, "its_width_at_0_K_eV": {"HSE06": 0.63, "DD-r²SCAN": 0.81, "HISS": 0.81, "r²SCAN": 0.61}, "absorbed_light_that_frees_the_carrier_eV": {"HSE06": 7.72, "DD-r²SCAN": 9.11, "HISS": 8.94, "r²SCAN": 6.95}, "doubts_on_the_cross_section": "In HSE06 the capture releases over three times its relaxation energy, where one vibration gives far too little, and other routes usually take over.", "direct_multiphonon_cross_section_at_300_K_cm²": {"HSE06": "under 1e-24", "DD-r²SCAN": "under 1e-24", "HISS": "under 1e-24", "r²SCAN": "under 1e-24"}, "in_HSE06": {"coupling_eV_per_u½Å": 0.013, "coupling_taken_at": "Mg_Al–v_Al(0)", "Sommerfeld_factor_at_300_K": 1.0}}, "hole_capture": {"reaction": "Mg_Al–v_Al(-1) + h⁺ → Mg_Al–v_Al(0)", "centre": "attractive", "energy_released_eV": {"HSE06": 1.53, "DD-r²SCAN": 2.6, "HISS": 2.06, "r²SCAN": 0.87}, "barrier_rests_on_an_extended_curve_in": "HSE06, DD-r²SCAN, HISS and r²SCAN", "barrier_on_the_curves_eV": {"HSE06": 0.03, "HISS": 0.05, "r²SCAN": 0.02}, "Marcus's_barrier_eV": {"HSE06": 0.02, "DD-r²SCAN": 0.16, "HISS": 0.03, "r²SCAN": 0.01}, "emitted_light_eV": {"HSE06": 0.39, "DD-r²SCAN": 1.04, "HISS": 0.5, "r²SCAN": 0.2}, "its_width_at_0_K_eV": {"DD-r²SCAN": 0.77}, "absorbed_light_that_frees_the_carrier_eV": {"HSE06": 2.81, "DD-r²SCAN": 4.25, "HISS": 3.71, "r²SCAN": 1.68}, "doubts_on_the_cross_section": "An attractive centre often captures much faster through its hydrogen-like states.", "direct_multiphonon_cross_section_at_300_K_cm²": {"HSE06": 4.2e-15, "DD-r²SCAN": 1.8e-16, "HISS": 2.6e-15, "r²SCAN": 3.4e-15}, "its_range_among_the_hybrids_in_decades": 1.4, "in_HSE06": {"coupling_eV_per_u½Å": 0.009, "coupling_taken_at": "Mg_Al–v_Al(0)", "Sommerfeld_factor_at_300_K": 15.0, "coefficient_at_300_K_cm³_per_s": 3.4e-08, "cross_section_cm²": {"150 K": 8.3e-15, "450 K": 2.9e-15}, "its_activation_energy_near_300_K_eV": -0.02}}, "agreement_between_methods": {"the_level_lies": {"in the gap's lower half": "HSE06, DD-r²SCAN, HISS and r²SCAN"}, "the_lower_barrier_on_the_curves_is": {"the hole's": "HSE06, DD-r²SCAN, HISS and r²SCAN"}, "the_electron's_capture_is": {"inverted": "HSE06, DD-r²SCAN, HISS and r²SCAN"}, "the_hole's_capture_is": {"inverted": "HSE06, DD-r²SCAN, HISS and r²SCAN"}, "range_of_λ_among_the_hybrids_as_percent_of_its_mean": 27}, "atoms_in_HSE06": {"orbital_that_takes_the_carrier": "By Löwdin's projections at x = 0.5 and one k-point, which can make like atoms differ, it has 62% on O10 (mostly p), 10% on O13 (mostly p) and 6% on O1 (mostly p), and 3% on the half of the atoms that is furthest from the defect.", "bonds_and_near_distances_that_change_most_Å_from_0_to_-1": ["Al2–O10 1.873 → 1.758", "Al2–O15 1.893 → 2.008", "O10–Al1 1.915 → 1.808", "Al1–O14 1.835 → 1.931", "O10–Al3 1.936 → 1.842", "O13–Al4 1.904 → 1.816", "O1–O7 3.389 → 3.475", "O9–O10 3.266 → 3.221", "O1–O9 3.255 → 3.299"], "shortest_distances_between_a_vacancy's_neighbours_Å": ["O–O 1.48 → 1.48 (2.73 in the perfect crystal)", "O–O 2.57 → 2.57 (2.62 in the perfect crystal)", "O–O 2.61 → 2.60 (2.53 in the perfect crystal)", "O–O 2.65 → 2.66 (2.53 in the perfect crystal)", "O–O 2.68 → 2.68 (2.62 in the perfect crystal)", "O–O 2.70 → 2.74 (2.87 in the perfect crystal)"], "columns": "atom | place at x = 0, in Å from the defect's middle | move to x = 1, in Å | moments at x = 0 and 1, in μB | Bader charges likewise", "nearest_atoms": ["Mg1 | 1.22 -0.68 1.14 | -0.01 0.00 -0.01 | 0.00 0.00 | 1.74 1.74", "O1 | -0.84 -0.78 -0.91 | 0.07 -0.06 -0.01 | 0.04 0.00 | -0.80 -0.83", "O2 | -1.72 -0.80 -2.10 | 0.04 -0.01 0.01 | 0.00 0.00 | -0.95 -0.94", "O3 | 2.96 -0.81 1.90 | -0.01 0.00 0.00 | 0.00 0.00 | -1.72 -1.72", "O4 | 0.36 0.91 1.84 | 0.00 0.00 0.00 | 0.02 0.01 | -1.71 -1.71", "O5 | 0.12 -2.12 1.82 | 0.01 0.00 0.00 | 0.00 0.00 | -1.71 -1.72", "O6 | 1.82 -1.93 -0.36 | 0.01 -0.01 0.00 | 0.00 0.00 | -1.71 -1.71", "O7 | -1.97 1.96 -2.55 | 0.01 0.01 -0.02 | 0.02 0.01 | -1.69 -1.70", "O8 | 1.82 0.60 -0.38 | 0.00 0.00 0.00 | 0.00 0.00 | -1.72 -1.72", "O9 | -0.40 2.39 -0.28 | 0.00 0.00 0.00 | 0.72 0.72 | -1.06 -1.05", "O10 | -3.10 0.54 -0.23 | 0.06 -0.01 0.03 | 0.73 0.01 | -1.05 -1.69", "O11 | 0.36 0.70 -2.64 | 0.01 0.00 0.00 | 0.01 0.01 | -1.70 -1.70", "Al1 | -3.60 -0.74 -1.56 | 0.04 0.10 0.09 | 0.01 0.00 | 2.59 2.59", "Al2 | -3.63 2.14 0.59 | 0.04 -0.11 -0.08 | 0.01 0.00 | 2.59 2.59", "Al3 | -3.65 -0.72 1.12 | 0.01 0.06 -0.06 | 0.01 0.00 | 2.58 2.58", "O12 | -0.48 4.66 -0.30 | 0.00 0.00 0.00 | 0.14 0.14 | -1.61 -1.62", "O13 | -5.06 -0.66 -0.27 | -0.07 -0.06 0.00 | 0.11 0.00 | -1.64 -1.73", "O14 | -4.31 -2.18 -2.46 | 0.02 0.03 0.01 | 0.00 0.00 | -1.72 -1.72", "O15 | -4.35 3.33 1.88 | 0.01 -0.01 -0.01 | 0.00 0.00 | -1.73 -1.73", "Al4 | -6.00 -2.09 0.57 | 0.00 0.01 -0.01 | 0.01 0.00 | 2.59 2.59"]}, "curves_in_HSE06": {"columns": "x | Q in u½Å | the cell's energy in eV above its own minimum, of Mg_Al–v_Al(0) | of Mg_Al–v_Al(-1). Brackets mark a point that the curve leaves out, as one charge's electrons are changing their state there or before it, and a dash one that wasn't obtained.", "points": ["-1.62 | -2.32 | 2.602 | –", "-1.19 | -1.71 | 1.402 | –", "-0.79 | -1.12 | 0.603 | (2.023)", "-0.39 | -0.56 | 0.146 | 1.416", "0.00 | 0.00 | 0.000 | 0.893", "0.25 | 0.36 | 0.058 | 0.565", "0.50 | 0.72 | 0.226 | 0.271", "0.75 | 1.07 | 0.477 | 0.070", "1.00 | 1.43 | (0.741) | 0.000", "1.36 | 1.94 | (1.097) | 0.149", "1.71 | 2.45 | (1.597) | 0.609", "2.07 | 2.96 | – | 1.409", "2.44 | 3.49 | – | 2.610"]}, "host_crystal": {"primitive_cell_Å": ["-4.7596 0.0000 0.0000", "2.3798 -4.1219 0.0000", "-2.3798 1.3740 4.3321"], "supercell_matrix": [[-2, -3, -1], [0, 2, -1], [3, 0, -1]], "nearest_image_Å": 12.7, "means_over_directions_in_r²SCAN": {"optical_permittivity": 3.1, "static_permittivity": 10.1, "mean_longitudinal_optical_phonon_meV": 108}, "masses_of_one_band_and_valley_in_HSE06": {"electron": {"density_of_states": 0.38, "harmonic_mean": 0.38}, "hole": {"density_of_states": 2.1, "harmonic_mean": 0.9}}}, "notes_on_the_results": {"notes_with_values_in_HSE06_unless_they_name_another_method": ["The search for starts, in HSE06 or r²SCAN, met a state well under its own lowest Mg_Al–v_Al(0), at this charge or another, in which the host had rearranged further or another defect had formed. That state wasn't taken as a start.", "In the search for starts Mg_Al–v_Al(-1) had another spin within 0.1 eV, so its spin is undecided.", "In r²SCAN the search's lowest Mg_Al–v_Al(-1) had a net spin of 3 μB, but that method's values here are at HSE06's spin.", "In HSE06 the carrier moves to other atoms on the way to the conduction band, and the curves follow it. Its first orbital might give a lower barrier.", "In HSE06 the carrier changes its orbital on the defect between the minima. The curves keep to one orbital, so barriers beyond that change are less sure."]}, "run_times": ["HSE06 relaxation and search for lower electronic states in our DFT code, 3 runs (189 atoms): 26 to 39 s each on one H100.", "HSE06 in our DFT code: both charges' relaxations, the points of both curves, and the searches for lower electronic states (189 atoms): 271 s on one H100.", "HSE06 relaxation of the perfect supercell, and band edges in the primitive cell, in our DFT code (190 atoms): 22 s on one H200.", "HSE06 electron–phonon couplings with the band edges in our DFT code (189 atoms): 147 s on one H100.", "DD-r²SCAN in our DFT code: both charges' relaxations, the points of both curves, and the searches for lower electronic states (189 atoms): 223 s on one H100.", "DD-r²SCAN relaxation of the perfect supercell, and band edges in the primitive cell, in our DFT code (190 atoms): 14 s on one H200.", "HISS in our DFT code: both charges' relaxations, the points of both curves, and the searches for lower electronic states (189 atoms): 263 s on one H100.", "HISS relaxation of the perfect supercell, and band edges in the primitive cell, in our DFT code (190 atoms): 28 s on one H200.", "r²SCAN in our DFT code: both charges' relaxations, the points of both curves, and the searches for lower electronic states (189 atoms): 901 s on 32 vCPUs (Intel Xeon 6975P-C).", "r²SCAN relaxation of the perfect supercell, and band edges in the primitive cell, in our DFT code (190 atoms): 12 s on 32 vCPUs (AMD EPYC)."]}